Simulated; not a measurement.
{"material": "amorphous Mg₀.₅Si₀.₅O₁.₂₉N₀.₁₄ on 4H-SiC", "family": "amorphous insulators on GaN and silicon carbide", "design": {"channel": "4H-SiC", "host": "Si", "guest": "Mg", "share": 0.5, "nitrogen": 0.1}, "what": "one periodic stack of amorphous Mg₀.₅Si₀.₅O₁.₂₉N₀.₁₄ and 4H-SiC(0001), with two interfaces", "formula": "Mg24C120H24N8O72Si144", "method": "Quenched from the melt with the learned potential PET-MAD, and partly relaxed in r²SCAN with the channel's inner planes held. The barriers use this stack's line-up, HSE06 edges for the channel, and dielectric-dependent PBE0 edges for the vibrating glass. The channel is two mirrored halves, whose backs are capped with hydrogen and face each other across a gap.", "check_against_measurements": {"summary": "Barriers for holes were compared with 18 photoemission values from three groups, mostly of simple oxides on GaN. A change of insulator within one group's values was 0.63 eV off, against 1.03 eV for predicting no change, but among the metal oxides alone it was hardly better than predicting no change. Barriers for electrons failed the same check (1.6 eV off, no better than no change), and oxynitrides, the interface's own dipole and the other properties are unchecked.", "properties": {"barrier for holes": {"bar": "missed, with an error in a change of 0.63 eV, where 0.5 was allowed and predicting no change gives 1.03", "least_change_taken_as_resolved": "0.65 eV"}}, "failed": {"barrier for electrons": "an error in a change of 1.63 eV, against a bar of 0.50 and 1.60 for predicting no change"}}, "known_limit": "Against 12 measured cases on GaN and SiC, ten of this method's conduction edges were within about 0.8 eV, as often high as low. MgO's was about 3 eV too low, and that of an oxide of Al and Ti 1.5 eV too high. So a change in the barrier for electrons between insulators was no better than predicting none.", "caveats": ["By our own rule, a cell is partly crystallised if its cations' strongest Bragg peak is over half a perfect crystal's. Glassy ones have 0.15 to 0.4 of it, and some lie between.", "The hybrid's gaps of these glasses can miss those of real films by about 2 eV either way. Silica's is 9.9 eV against a measured 8.9 (Afanas'ev and Stesmans, 2000), and MgO's barriers on GaN are 2.3 eV for holes and 0.1 for electrons, against a measured 1.2 and 2.8 (Supardan and colleagues, 2019)."], "why_null": "On GaN, this method put the conduction edge about 3 eV too low for MgO, and 1.5 eV too high for an oxide of Al and Ti, so it gives no barrier for electrons for insulators like those.", "against_photoemission": "This very pair wasn't compared. In the check's SiO₂ on 4H-SiC, the insulator's conduction edge over the channel's valence edge is 0.13 eV above one group's measured value, and the barrier for holes is 0.88 eV above one group's measured value. Nitrogen moves the valence edge, and this design may miss by another amount.", "quench_ps": 13.8, "partly_crystallised": false, "strongest_bragg_peak_of_the_cations": 0.293, "barriers_ev": {"electrons": null, "holes": 2.213}, "r2scan_gap_at_one_k_point_ev": 1.838, "largest_force_left_ev_angstrom": 0.07, "structure_from_learned_potential": {"lattice_angstrom": [[9.228, 5.328, 0.0], [-9.228, 5.328, 0.0], [0.0, 0.0, 45.607]], "sites_fractional": [["Si", 0.9999, 0.5004, 0.6025], ["Si", 0.1668, 0.833, 0.6019], ["Si", 0.0026, 0.9994, 0.5997], ["Si", 0.1664, 0.3313, 0.6003], ["Si", 0.3357, 0.6567, 0.6057], ["Si", 0.3351, 0.1684, 0.5996], ["Si", 0.5044, 0.4999, 0.5987], ["Si", 0.6709, 0.8377, 0.6011], ["Si", 0.5001, 0.9987, 0.6039], ["Si", 0.6625, 0.3339, 0.6012], ["Si", 0.8361, 0.6688, 0.6023], ["Si", 0.8358, 0.1675, 0.5999], ["C", 0.1708, 0.6666, 0.5896], ["C", 0.3336, 0.999, 0.5883], ["C", 0.167, 0.1657, 0.5866], ["C", 0.3353, 0.4975, 0.5871], ["C", 0.4994, 0.8302, 0.5896], ["C", 0.5006, 0.3329, 0.5854], ["C", 0.6702, 0.6702, 0.5876], ["C", 0.8357, 0.0009, 0.5861], ["C", 0.6666, 0.1672, 0.5885], ["C", 0.8324, 0.4999, 0.5881], ["C", 0.0021, 0.8325, 0.5868], ["C", 0.0008, 0.3352, 0.5872], ["Si", 0.168, 0.6669, 0.5469], ["Si", 0.3332, 0.9992, 0.5463], ["Si", 0.1667, 0.1665, 0.5454], ["Si", 0.3335, 0.5002, 0.5458], ["Si", 0.4991, 0.8322, 0.547], ["Si", 0.5001, 0.3332, 0.5448], ["Si", 0.6676, 0.6677, 0.5458], ["Si", 0.8334, 0.9999, 0.5452], ["Si", 0.6663, 0.1667, 0.5463], ["Si", 0.8332, 0.5, 0.5463], ["Si", 0.0004, 0.8328, 0.5456], ["Si", 1.0, 0.334, 0.5458], ["C", 0.1667, 0.5, 0.532], ["C", 0.3333, 0.8333, 0.532], ["C", 0.1667, 1.0, 0.532], ["C", 0.3333, 0.3333, 0.532], ["C", 0.5, 0.6667, 0.532], ["C", 0.5, 0.1667, 0.532], ["C", 0.6667, 0.5, 0.532], ["C", 0.8333, 0.8333, 0.532], ["C", 0.6667, 1.0, 0.532], ["C", 0.8333, 0.3333, 0.532], ["C", 0.0, 0.6667, 0.532], ["C", 0.0, 0.1667, 0.532], ["Si", 0.1667, 0.5, 0.4905], ["Si", 0.3333, 0.8333, 0.4905], ["Si", 0.1667, 1.0, 0.4905], ["Si", 0.3333, 0.3333, 0.4905], ["Si", 0.5, 0.6667, 0.4905], ["Si", 0.5, 0.1667, 0.4905], ["Si", 0.6667, 0.5, 0.4905], ["Si", 0.8333, 0.8333, 0.4905], ["Si", 0.6667, 1.0, 0.4905], ["Si", 0.8333, 0.3333, 0.4905], ["Si", 0.0, 0.6667, 0.4905], ["Si", 0.0, 0.1667, 0.4905], ["C", 0.1667, 0.6667, 0.4766], ["C", 0.3333, 0.0, 0.4766], ["C", 0.1667, 0.1667, 0.4766], ["C", 0.3333, 0.5, 0.4766], ["C", 0.5, 0.8333, 0.4766], ["C", 0.5, 0.3333, 0.4766], ["C", 0.6667, 0.6667, 0.4766], ["C", 0.8333, 0.0, 0.4766], ["C", 0.6667, 0.1667, 0.4766], ["C", 0.8333, 0.5, 0.4766], ["C", 0.0, 0.8333, 0.4766], ["C", 0.0, 0.3333, 0.4766], ["Si", 0.1667, 0.6667, 0.4352], ["Si", 0.3333, 0.0, 0.4352], ["Si", 0.1667, 0.1667, 0.4352], ["Si", 0.3333, 0.5, 0.4352], ["Si", 0.5, 0.8333, 0.4352], ["Si", 0.5, 0.3333, 0.4352], ["Si", 0.6667, 0.6667, 0.4352], ["Si", 0.8333, 0.0, 0.4352], ["Si", 0.6667, 0.1667, 0.4352], ["Si", 0.8333, 0.5, 0.4352], ["Si", 0.0, 0.8333, 0.4352], ["Si", 0.0, 0.3333, 0.4352], ["C", 1.0, 0.5, 0.4216], ["C", 0.1667, 0.8333, 0.4216], ["C", 0.0, 0.0, 0.4216], ["C", 0.1667, 0.3333, 0.4216], ["C", 0.3333, 0.6667, 0.4216], ["C", 0.3333, 0.1667, 0.4216], ["C", 0.5, 0.5, 0.4216], ["C", 0.6667, 0.8333, 0.4216], ["C", 0.5, 1.0, 0.4216], ["C", 0.6667, 0.3333, 0.4216], ["C", 0.8333, 0.6667, 0.4216], ["C", 0.8333, 0.1667, 0.4216], ["Si", 1.0, 0.5, 0.38], ["Si", 0.1667, 0.8333, 0.38], ["Si", 0.0, 0.0, 0.38], ["Si", 0.1667, 0.3333, 0.38], ["Si", 0.3333, 0.6667, 0.38], ["Si", 0.3333, 0.1667, 0.38], ["Si", 0.5, 0.5, 0.38], ["Si", 0.6667, 0.8333, 0.38], ["Si", 0.5, 1.0, 0.38], ["Si", 0.6667, 0.3333, 0.38], ["Si", 0.8333, 0.6667, 0.38], ["Si", 0.8333, 0.1667, 0.38], ["C", 0.1667, 0.6667, 0.3662], ["C", 0.3333, 0.0, 0.3662], ["C", 0.1667, 0.1667, 0.3662], ["C", 0.3333, 0.5, 0.3662], ["C", 0.5, 0.8333, 0.3662], ["C", 0.5, 0.3333, 0.3662], ["C", 0.6667, 0.6667, 0.3662], ["C", 0.8333, 0.0, 0.3662], ["C", 0.6667, 0.1667, 0.3662], ["C", 0.8333, 0.5, 0.3662], ["C", 0.0, 0.8333, 0.3662], ["C", 0.0, 0.3333, 0.3662], ["H", 0.1667, 0.6667, 0.3428], ["H", 0.3333, 0.0, 0.3428], ["H", 0.1667, 0.1667, 0.3428], ["H", 0.3333, 0.5, 0.3428], ["H", 0.5, 0.8333, 0.3428], ["H", 0.5, 0.3333, 0.3428], ["H", 0.6667, 0.6667, 0.3428], ["H", 0.8333, 0.0, 0.3428], ["H", 0.6667, 0.1667, 0.3428], ["H", 0.8333, 0.5, 0.3428], ["H", 0.0, 0.8333, 0.3428], ["H", 0.0, 0.3333, 0.3428], ["Si", 0.0079, 0.5105, 0.0008], ["Si", 0.1684, 0.8342, 0.0004], ["Si", 0.9996, 0.0051, 0.0001], ["Si", 0.1682, 0.3334, 0.9974], ["Si", 0.3337, 0.6709, 0.0034], ["Si", 0.3294, 0.1668, 0.0011], ["Si", 0.5006, 0.5055, 0.0004], ["Si", 0.6597, 0.8432, 0.9984], ["Si", 0.4997, 0.0049, 0.0002], ["Si", 0.6675, 0.3409, 0.0007], ["Si", 0.833, 0.672, 0.0018], ["Si", 0.8356, 0.1815, 0.9974], ["C", 0.1685, 0.6724, 0.0161], ["C", 0.3328, 0.0029, 0.0138], ["C", 0.1658, 0.1698, 0.0144], ["C", 0.3333, 0.5006, 0.0132], ["C", 0.4987, 0.8396, 0.0151], ["C", 0.4987, 0.3367, 0.0134], ["C", 0.6653, 0.6746, 0.0133], ["C", 0.8318, 0.0073, 0.0115], ["C", 0.6666, 0.1731, 0.0131], ["C", 0.8354, 0.5044, 0.0139], ["C", 0.0012, 0.8375, 0.0131], ["C", 0.005, 0.3399, 0.0127], ["Si", 0.1667, 0.6676, 0.0564], ["Si", 0.3332, 0.0001, 0.0554], ["Si", 0.1663, 0.1675, 0.0554], ["Si", 0.3329, 0.4991, 0.0552], ["Si", 0.5003, 0.8348, 0.0558], ["Si", 0.4996, 0.3337, 0.0554], ["Si", 0.6661, 0.6686, 0.0551], ["Si", 0.8329, 0.0016, 0.0542], ["Si", 0.667, 0.1679, 0.055], ["Si", 0.8338, 0.5002, 0.0555], ["Si", 0.0005, 0.8342, 0.0552], ["Si", 0.0012, 0.334, 0.0546], ["C", 0.1667, 0.5, 0.0689], ["C", 0.3333, 0.8333, 0.0689], ["C", 0.1667, 1.0, 0.0689], ["C", 0.3333, 0.3333, 0.0689], ["C", 0.5, 0.6667, 0.0689], ["C", 0.5, 0.1667, 0.0689], ["C", 0.6667, 0.5, 0.0689], ["C", 0.8333, 0.8333, 0.0689], ["C", 0.6667, 1.0, 0.0689], ["C", 0.8333, 0.3333, 0.0689], ["C", 0.0, 0.6667, 0.0689], ["C", 0.0, 0.1667, 0.0689], ["Si", 0.1667, 0.5, 0.1104], ["Si", 0.3333, 0.8333, 0.1104], ["Si", 0.1667, 1.0, 0.1104], ["Si", 0.3333, 0.3333, 0.1104], ["Si", 0.5, 0.6667, 0.1104], ["Si", 0.5, 0.1667, 0.1104], ["Si", 0.6667, 0.5, 0.1104], ["Si", 0.8333, 0.8333, 0.1104], ["Si", 0.6667, 1.0, 0.1104], ["Si", 0.8333, 0.3333, 0.1104], ["Si", 0.0, 0.6667, 0.1104], ["Si", 0.0, 0.1667, 0.1104], ["C", 0.1667, 0.6667, 0.1242], ["C", 0.3333, 0.0, 0.1242], ["C", 0.1667, 0.1667, 0.1242], ["C", 0.3333, 0.5, 0.1242], ["C", 0.5, 0.8333, 0.1242], ["C", 0.5, 0.3333, 0.1242], ["C", 0.6667, 0.6667, 0.1242], ["C", 0.8333, 0.0, 0.1242], ["C", 0.6667, 0.1667, 0.1242], ["C", 0.8333, 0.5, 0.1242], ["C", 0.0, 0.8333, 0.1242], ["C", 0.0, 0.3333, 0.1242], ["Si", 0.1667, 0.6667, 0.1656], ["Si", 0.3333, 0.0, 0.1656], ["Si", 0.1667, 0.1667, 0.1656], ["Si", 0.3333, 0.5, 0.1656], ["Si", 0.5, 0.8333, 0.1656], ["Si", 0.5, 0.3333, 0.1656], ["Si", 0.6667, 0.6667, 0.1656], ["Si", 0.8333, 0.0, 0.1656], ["Si", 0.6667, 0.1667, 0.1656], ["Si", 0.8333, 0.5, 0.1656], ["Si", 0.0, 0.8333, 0.1656], ["Si", 0.0, 0.3333, 0.1656], ["C", 1.0, 0.5, 0.1793], ["C", 0.1667, 0.8333, 0.1793], ["C", 0.0, 0.0, 0.1793], ["C", 0.1667, 0.3333, 0.1793], ["C", 0.3333, 0.6667, 0.1793], ["C", 0.3333, 0.1667, 0.1793], ["C", 0.5, 0.5, 0.1793], ["C", 0.6667, 0.8333, 0.1793], ["C", 0.5, 1.0, 0.1793], ["C", 0.6667, 0.3333, 0.1793], ["C", 0.8333, 0.6667, 0.1793], ["C", 0.8333, 0.1667, 0.1793], ["Si", 1.0, 0.5, 0.2208], ["Si", 0.1667, 0.8333, 0.2208], ["Si", 0.0, 0.0, 0.2208], ["Si", 0.1667, 0.3333, 0.2208], ["Si", 0.3333, 0.6667, 0.2208], ["Si", 0.3333, 0.1667, 0.2208], ["Si", 0.5, 0.5, 0.2208], ["Si", 0.6667, 0.8333, 0.2208], ["Si", 0.5, 1.0, 0.2208], ["Si", 0.6667, 0.3333, 0.2208], ["Si", 0.8333, 0.6667, 0.2208], ["Si", 0.8333, 0.1667, 0.2208], ["C", 0.1667, 0.6667, 0.2347], ["C", 0.3333, 0.0, 0.2347], ["C", 0.1667, 0.1667, 0.2347], ["C", 0.3333, 0.5, 0.2347], ["C", 0.5, 0.8333, 0.2347], ["C", 0.5, 0.3333, 0.2347], ["C", 0.6667, 0.6667, 0.2347], ["C", 0.8333, 0.0, 0.2347], ["C", 0.6667, 0.1667, 0.2347], ["C", 0.8333, 0.5, 0.2347], ["C", 0.0, 0.8333, 0.2347], ["C", 0.0, 0.3333, 0.2347], ["H", 0.1667, 0.6667, 0.2581], ["H", 0.3333, 0.0, 0.2581], ["H", 0.1667, 0.1667, 0.2581], ["H", 0.3333, 0.5, 0.2581], ["H", 0.5, 0.8333, 0.2581], ["H", 0.5, 0.3333, 0.2581], ["H", 0.6667, 0.6667, 0.2581], ["H", 0.8333, 0.0, 0.2581], ["H", 0.6667, 0.1667, 0.2581], ["H", 0.8333, 0.5, 0.2581], ["H", 0.0, 0.8333, 0.2581], ["H", 0.0, 0.3333, 0.2581], ["Mg", 0.004, 0.3682, 0.9384], ["Mg", 0.9669, 0.7595, 0.7772], ["O", 0.1747, 0.5315, 0.8052], ["O", 0.1593, 0.4612, 0.6859], ["O", 0.4095, 0.7104, 0.8628], ["O", 0.0445, 0.4743, 0.7512], ["O", 0.6579, 0.4182, 0.8297], ["O", 0.4496, 0.5114, 0.7231], ["O", 0.6138, 0.6405, 0.8747], ["O", 0.5559, 0.0839, 0.8561], ["Mg", 0.5429, 0.2121, 0.7695], ["Si", 0.5367, 0.8885, 0.9371], ["O", 0.5694, 0.7825, 0.8083], ["Si", 0.1621, 0.1521, 0.9485], ["O", 0.5019, 0.1759, 0.9075], ["O", 0.7996, 0.0519, 0.8118], ["Si", 0.2032, 0.6865, 0.9476], ["O", 0.3275, 0.6691, 0.9679], ["O", 0.6405, 0.3449, 0.6375], ["O", 0.642, 0.0327, 0.9189], ["O", 0.3291, 0.9412, 0.7034], ["Mg", 0.9954, 0.4344, 0.7107], ["O", 0.8584, 0.3961, 0.911], ["N", 0.9382, 0.1727, 0.888], ["O", 0.7052, 0.1835, 0.7767], ["O", 0.162, 0.3254, 0.6358], ["O", 0.4107, 0.2423, 0.8574], ["Si", 0.4123, 0.5708, 0.7515], ["O", 0.6053, 0.9767, 0.7069], ["O", 0.6746, 0.7643, 0.6997], ["O", 0.9979, 0.8485, 0.6883], ["Mg", 0.6608, 0.6674, 0.6618], ["O", 0.0261, 0.6274, 0.6966], ["O", 0.1129, 0.849, 0.74], ["O", 0.5815, 0.3446, 0.7354], ["N", 0.8517, 0.6012, 0.8684], ["O", 0.6646, 0.3675, 0.9634], ["Mg", 0.6796, 0.221, 0.9356], ["O", 0.844, 0.1481, 0.6357], ["N", 0.8466, 0.6829, 0.6404], ["Si", 0.6495, 0.3596, 0.7033], ["Si", 0.7605, 0.6626, 0.89], ["O", 0.0641, 0.6986, 0.9045], ["O", 0.8567, 0.0318, 0.6846], ["O", 0.4577, 0.4894, 0.8248], ["O", 0.2253, 0.1192, 0.729], ["Si", 0.0787, 0.3337, 0.8745], ["O", 0.8675, 0.8389, 0.898], ["O", 0.6819, 0.5134, 0.6882], ["Mg", 0.2905, 0.5204, 0.8376], ["O", 0.3515, 0.1913, 0.6352], ["O", 0.1861, 0.5632, 0.9235], ["O", 0.4985, 0.9999, 0.6387], ["Mg", 0.3249, 0.4967, 0.9312], ["O", 0.4086, 0.7161, 0.7509], ["Si", 0.8304, 0.2102, 0.7988], ["Si", 0.4429, 0.1136, 0.8745], ["O", 0.5193, 0.5079, 0.9632], ["Si", 0.8518, 0.0123, 0.6496], ["Mg", 0.2538, 0.7062, 0.8889], ["Mg", 0.6611, 0.6068, 0.7255], ["O", 0.0191, 0.0181, 0.9644], ["O", 0.9366, 0.6216, 0.8108], ["Mg", 0.8285, 0.492, 0.6594], ["O", 0.7407, 0.6838, 0.8179], ["O", 0.1434, 0.2981, 0.8439], ["N", 0.1738, 0.3149, 0.9589], ["Mg", 0.0081, 0.4982, 0.8264], ["Si", 0.4834, 0.3394, 0.8264], ["N", 0.3258, 0.6208, 0.6428], ["Si", 0.7988, 0.5787, 0.8317], ["Si", 0.2725, 0.9948, 0.7309], ["O", 0.4279, 0.2469, 0.7981], ["O", 0.5218, 0.745, 0.9156], ["O", 0.8117, 0.964, 0.7401], ["Si", 0.2579, 0.4521, 0.6599], ["O", 0.7002, 0.8581, 0.6381], ["O", 0.8366, 0.2216, 0.963], ["Mg", 0.3461, 0.0223, 0.9338], ["Mg", 0.0177, 0.1051, 0.8172], ["O", 0.3078, 0.1503, 0.9646], ["O", 0.1802, 0.8195, 0.9643], ["Si", 0.4727, 0.3328, 0.653], ["Mg", 0.4465, 0.8913, 0.7344], ["Mg", 0.217, 0.1972, 0.8764], ["O", 0.2835, 0.9714, 0.8786], ["O", 0.1426, 0.8313, 0.6392], ["Mg", 0.37, 0.3114, 0.7139], ["O", 0.229, 0.3777, 0.8943], ["N", 0.9923, 0.9878, 0.6382], ["Mg", 0.6041, 0.948, 0.8325], ["O", 0.3518, 0.8331, 0.9268], ["O", 0.1758, 0.0942, 0.9163], ["Si", 0.578, 0.6381, 0.8065], ["O", 0.8613, 0.6765, 0.7379], ["O", 0.6292, 0.8545, 0.9636], ["N", 0.7032, 0.9225, 0.869], ["O", 0.0211, 0.0083, 0.8583], ["Si", 0.6736, 0.5208, 0.9514], ["O", 0.0015, 0.2593, 0.7855], ["O", 0.8143, 0.6559, 0.9661], ["O", 0.7872, 0.3436, 0.6961], ["Si", 0.9938, 0.7387, 0.7143], ["Mg", 0.0777, 0.8855, 0.8889], ["Si", 0.9965, 0.8376, 0.6519], ["Mg", 0.7279, 0.1278, 0.8813], ["Si", 0.5627, 0.7612, 0.8803], ["O", 0.6937, 0.5496, 0.9174], ["Mg", 0.5016, 0.042, 0.678], ["O", 0.5014, 0.0106, 0.9642], ["O", 0.391, 0.0206, 0.7557], ["Si", 0.729, 0.9307, 0.7082], ["Si", 0.1222, 0.4322, 0.7755], ["Si", 0.9548, 0.536, 0.8894], ["O", 0.9736, 0.9485, 0.7852], ["Mg", 0.0221, 0.0314, 0.745], ["O", 0.4981, 0.247, 0.6837], ["O", 0.5647, 0.6019, 0.7715], ["N", 0.0671, 0.493, 0.869], ["O", 0.2692, 0.4304, 0.7656], ["Mg", 0.1612, 0.641, 0.6631], ["O", 0.5232, 0.4951, 0.635], ["O", 0.3577, 0.3765, 0.6733], ["O", 0.9927, 0.5036, 0.6381], ["Mg", 0.764, 0.9083, 0.7814], ["O", 0.8511, 0.3073, 0.8268], ["O", 0.0403, 0.5415, 0.9655], ["Si", 0.8818, 0.9931, 0.878]]}, "structure_after_r2scan": {"lattice_angstrom": [[9.228, 5.328, 0.0], [-9.228, 5.328, 0.0], [0.0, 0.0, 45.607]], "sites_fractional": [["Si", 0.9986, 0.4979, 0.6021], ["Si", 0.1656, 0.8314, 0.6014], ["Si", 0.0017, 0.9976, 0.5996], ["Si", 0.1655, 0.3293, 0.5997], ["Si", 0.3344, 0.6544, 0.6052], ["Si", 0.3342, 0.1662, 0.599], ["Si", 0.5028, 0.4972, 0.5985], ["Si", 0.6693, 0.8358, 0.6007], ["Si", 0.4986, 0.9963, 0.6034], ["Si", 0.6616, 0.3313, 0.6008], ["Si", 0.8346, 0.6664, 0.602], ["Si", 0.8349, 0.1652, 0.5997], ["C", 0.1696, 0.665, 0.5893], ["C", 0.3326, 0.9971, 0.5879], ["C", 0.1661, 0.1638, 0.5864], ["C", 0.3345, 0.4954, 0.5868], ["C", 0.4984, 0.8285, 0.5893], ["C", 0.4999, 0.3312, 0.5851], ["C", 0.6685, 0.6681, 0.5876], ["C", 0.8347, 0.999, 0.586], ["C", 0.666, 0.1652, 0.5884], ["C", 0.8314, 0.4979, 0.5879], ["C", 0.0008, 0.8308, 0.5866], ["C", 0.9999, 0.3331, 0.587], ["Si", 0.1679, 0.6667, 0.5469], ["Si", 0.333, 0.9988, 0.5462], ["Si", 0.1664, 0.166, 0.5453], ["Si", 0.3335, 0.4997, 0.5458], ["Si", 0.499, 0.8318, 0.5469], ["Si", 0.5, 0.3329, 0.5448], ["Si", 0.6672, 0.6673, 0.5458], ["Si", 0.8334, 0.9996, 0.5452], ["Si", 0.6664, 0.1665, 0.5463], ["Si", 0.8329, 0.4996, 0.5462], ["Si", 0.0001, 0.8326, 0.5456], ["Si", 0.9997, 0.3336, 0.5458], ["C", 0.1667, 0.5, 0.532], ["C", 0.3333, 0.8333, 0.532], ["C", 0.1667, 1.0, 0.532], ["C", 0.3333, 0.3333, 0.532], ["C", 0.5, 0.6667, 0.532], ["C", 0.5, 0.1667, 0.532], ["C", 0.6667, 0.5, 0.532], ["C", 0.8333, 0.8333, 0.532], ["C", 0.6667, 1.0, 0.532], ["C", 0.8333, 0.3333, 0.532], ["C", 0.0, 0.6667, 0.532], ["C", 0.0, 0.1667, 0.532], ["Si", 0.1667, 0.5, 0.4905], ["Si", 0.3333, 0.8333, 0.4905], ["Si", 0.1667, 1.0, 0.4905], ["Si", 0.3333, 0.3333, 0.4905], ["Si", 0.5, 0.6667, 0.4905], ["Si", 0.5, 0.1667, 0.4905], ["Si", 0.6667, 0.5, 0.4905], ["Si", 0.8333, 0.8333, 0.4905], ["Si", 0.6667, 1.0, 0.4905], ["Si", 0.8333, 0.3333, 0.4905], ["Si", 0.0, 0.6667, 0.4905], ["Si", 0.0, 0.1667, 0.4905], ["C", 0.1667, 0.6667, 0.4766], ["C", 0.3333, 0.0, 0.4766], ["C", 0.1667, 0.1667, 0.4766], ["C", 0.3333, 0.5, 0.4766], ["C", 0.5, 0.8333, 0.4766], ["C", 0.5, 0.3333, 0.4766], ["C", 0.6667, 0.6667, 0.4766], ["C", 0.8333, 0.0, 0.4766], ["C", 0.6667, 0.1667, 0.4766], ["C", 0.8333, 0.5, 0.4766], ["C", 0.0, 0.8333, 0.4766], ["C", 0.0, 0.3333, 0.4766], ["Si", 0.1667, 0.6667, 0.4352], ["Si", 0.3333, 0.0, 0.4352], ["Si", 0.1667, 0.1667, 0.4352], ["Si", 0.3333, 0.5, 0.4352], ["Si", 0.5, 0.8333, 0.4352], ["Si", 0.5, 0.3333, 0.4352], ["Si", 0.6667, 0.6667, 0.4352], ["Si", 0.8333, 0.0, 0.4352], ["Si", 0.6667, 0.1667, 0.4352], ["Si", 0.8333, 0.5, 0.4352], ["Si", 0.0, 0.8333, 0.4352], ["Si", 0.0, 0.3333, 0.4352], ["C", 1.0, 0.5, 0.4216], ["C", 0.1667, 0.8333, 0.4216], ["C", 0.0, 0.0, 0.4216], ["C", 0.1667, 0.3333, 0.4216], ["C", 0.3333, 0.6667, 0.4216], ["C", 0.3333, 0.1667, 0.4216], ["C", 0.5, 0.5, 0.4216], ["C", 0.6667, 0.8333, 0.4216], ["C", 0.5, 1.0, 0.4216], ["C", 0.6667, 0.3333, 0.4216], ["C", 0.8333, 0.6667, 0.4216], ["C", 0.8333, 0.1667, 0.4216], ["Si", 1.0, 0.5, 0.38], ["Si", 0.1667, 0.8333, 0.38], ["Si", 0.0, 0.0, 0.38], ["Si", 0.1667, 0.3333, 0.38], ["Si", 0.3333, 0.6667, 0.38], ["Si", 0.3333, 0.1667, 0.38], ["Si", 0.5, 0.5, 0.38], ["Si", 0.6667, 0.8333, 0.38], ["Si", 0.5, 1.0, 0.38], ["Si", 0.6667, 0.3333, 0.38], ["Si", 0.8333, 0.6667, 0.38], ["Si", 0.8333, 0.1667, 0.38], ["C", 0.1667, 0.6667, 0.3662], ["C", 0.3333, 0.0, 0.3662], ["C", 0.1667, 0.1667, 0.3662], ["C", 0.3333, 0.5, 0.3662], ["C", 0.5, 0.8333, 0.3662], ["C", 0.5, 0.3333, 0.3662], ["C", 0.6667, 0.6667, 0.3662], ["C", 0.8333, 0.0, 0.3662], ["C", 0.6667, 0.1667, 0.3662], ["C", 0.8333, 0.5, 0.3662], ["C", 0.0, 0.8333, 0.3662], ["C", 0.0, 0.3333, 0.3662], ["H", 0.1667, 0.6667, 0.3428], ["H", 0.3333, 0.0, 0.3428], ["H", 0.1667, 0.1667, 0.3428], ["H", 0.3333, 0.5, 0.3428], ["H", 0.5, 0.8333, 0.3428], ["H", 0.5, 0.3333, 0.3428], ["H", 0.6667, 0.6667, 0.3428], ["H", 0.8333, 0.0, 0.3428], ["H", 0.6667, 0.1667, 0.3428], ["H", 0.8333, 0.5, 0.3428], ["H", 0.0, 0.8333, 0.3428], ["H", 0.0, 0.3333, 0.3428], ["Si", 0.0067, 0.507, 0.0007], ["Si", 0.1686, 0.8307, 1.0], ["Si", 0.9979, 0.0005, 1.0], ["Si", 0.1666, 0.3288, 0.9973], ["Si", 0.334, 0.6669, 0.0036], ["Si", 0.3281, 0.1633, 0.0011], ["Si", 0.5003, 0.5012, 0.0001], ["Si", 0.6566, 0.8372, 0.9981], ["Si", 0.4992, 0.0075, 1.0], ["Si", 0.667, 0.337, 0.0007], ["Si", 0.8318, 0.6684, 0.001], ["Si", 0.834, 0.1767, 0.9976], ["C", 0.1683, 0.669, 0.0158], ["C", 0.3305, 0.9997, 0.0141], ["C", 0.1642, 0.1661, 0.0144], ["C", 0.3333, 0.497, 0.0132], ["C", 0.4976, 0.8385, 0.0145], ["C", 0.4979, 0.3331, 0.0133], ["C", 0.6646, 0.6714, 0.013], ["C", 0.8297, 0.0026, 0.0111], ["C", 0.6675, 0.1714, 0.0136], ["C", 0.835, 0.5022, 0.0138], ["C", 0.0005, 0.8336, 0.0126], ["C", 0.0037, 0.3367, 0.0126], ["Si", 0.1667, 0.6673, 0.0562], ["Si", 0.3325, 0.9993, 0.0554], ["Si", 0.166, 0.1669, 0.0553], ["Si", 0.333, 0.4982, 0.0551], ["Si", 0.5001, 0.8349, 0.0555], ["Si", 0.4993, 0.3329, 0.0552], ["Si", 0.6659, 0.668, 0.0549], ["Si", 0.8322, 0.0005, 0.0541], ["Si", 0.6672, 0.1677, 0.0551], ["Si", 0.8338, 0.4998, 0.0553], ["Si", 0.0004, 0.8334, 0.0549], ["Si", 0.001, 0.3336, 0.0545], ["C", 0.1667, 0.5, 0.0689], ["C", 0.3333, 0.8333, 0.0689], ["C", 0.1667, 1.0, 0.0689], ["C", 0.3333, 0.3333, 0.0689], ["C", 0.5, 0.6667, 0.0689], ["C", 0.5, 0.1667, 0.0689], ["C", 0.6667, 0.5, 0.0689], ["C", 0.8333, 0.8333, 0.0689], ["C", 0.6667, 1.0, 0.0689], ["C", 0.8333, 0.3333, 0.0689], ["C", 0.0, 0.6667, 0.0689], ["C", 0.0, 0.1667, 0.0689], ["Si", 0.1667, 0.5, 0.1104], ["Si", 0.3333, 0.8333, 0.1104], ["Si", 0.1667, 1.0, 0.1104], ["Si", 0.3333, 0.3333, 0.1104], ["Si", 0.5, 0.6667, 0.1104], ["Si", 0.5, 0.1667, 0.1104], ["Si", 0.6667, 0.5, 0.1104], ["Si", 0.8333, 0.8333, 0.1104], ["Si", 0.6667, 1.0, 0.1104], ["Si", 0.8333, 0.3333, 0.1104], ["Si", 0.0, 0.6667, 0.1104], ["Si", 0.0, 0.1667, 0.1104], ["C", 0.1667, 0.6667, 0.1242], ["C", 0.3333, 0.0, 0.1242], ["C", 0.1667, 0.1667, 0.1242], ["C", 0.3333, 0.5, 0.1242], ["C", 0.5, 0.8333, 0.1242], ["C", 0.5, 0.3333, 0.1242], ["C", 0.6667, 0.6667, 0.1242], ["C", 0.8333, 0.0, 0.1242], ["C", 0.6667, 0.1667, 0.1242], ["C", 0.8333, 0.5, 0.1242], ["C", 0.0, 0.8333, 0.1242], ["C", 0.0, 0.3333, 0.1242], ["Si", 0.1667, 0.6667, 0.1656], ["Si", 0.3333, 0.0, 0.1656], ["Si", 0.1667, 0.1667, 0.1656], ["Si", 0.3333, 0.5, 0.1656], ["Si", 0.5, 0.8333, 0.1656], ["Si", 0.5, 0.3333, 0.1656], ["Si", 0.6667, 0.6667, 0.1656], ["Si", 0.8333, 0.0, 0.1656], ["Si", 0.6667, 0.1667, 0.1656], ["Si", 0.8333, 0.5, 0.1656], ["Si", 0.0, 0.8333, 0.1656], ["Si", 0.0, 0.3333, 0.1656], ["C", 1.0, 0.5, 0.1793], ["C", 0.1667, 0.8333, 0.1793], ["C", 0.0, 0.0, 0.1793], ["C", 0.1667, 0.3333, 0.1793], ["C", 0.3333, 0.6667, 0.1793], ["C", 0.3333, 0.1667, 0.1793], ["C", 0.5, 0.5, 0.1793], ["C", 0.6667, 0.8333, 0.1793], ["C", 0.5, 1.0, 0.1793], ["C", 0.6667, 0.3333, 0.1793], ["C", 0.8333, 0.6667, 0.1793], ["C", 0.8333, 0.1667, 0.1793], ["Si", 1.0, 0.5, 0.2208], ["Si", 0.1667, 0.8333, 0.2208], ["Si", 0.0, 0.0, 0.2208], ["Si", 0.1667, 0.3333, 0.2208], ["Si", 0.3333, 0.6667, 0.2208], ["Si", 0.3333, 0.1667, 0.2208], ["Si", 0.5, 0.5, 0.2208], ["Si", 0.6667, 0.8333, 0.2208], ["Si", 0.5, 1.0, 0.2208], ["Si", 0.6667, 0.3333, 0.2208], ["Si", 0.8333, 0.6667, 0.2208], ["Si", 0.8333, 0.1667, 0.2208], ["C", 0.1667, 0.6667, 0.2347], ["C", 0.3333, 0.0, 0.2347], ["C", 0.1667, 0.1667, 0.2347], ["C", 0.3333, 0.5, 0.2347], ["C", 0.5, 0.8333, 0.2347], ["C", 0.5, 0.3333, 0.2347], ["C", 0.6667, 0.6667, 0.2347], ["C", 0.8333, 0.0, 0.2347], ["C", 0.6667, 0.1667, 0.2347], ["C", 0.8333, 0.5, 0.2347], ["C", 0.0, 0.8333, 0.2347], ["C", 0.0, 0.3333, 0.2347], ["H", 0.1667, 0.6667, 0.2581], ["H", 0.3333, 0.0, 0.2581], ["H", 0.1667, 0.1667, 0.2581], ["H", 0.3333, 0.5, 0.2581], ["H", 0.5, 0.8333, 0.2581], ["H", 0.5, 0.3333, 0.2581], ["H", 0.6667, 0.6667, 0.2581], ["H", 0.8333, 0.0, 0.2581], ["H", 0.6667, 0.1667, 0.2581], ["H", 0.8333, 0.5, 0.2581], ["H", 0.0, 0.8333, 0.2581], ["H", 0.0, 0.3333, 0.2581], ["Mg", 0.9977, 0.3604, 0.9389], ["Mg", 0.9759, 0.7555, 0.7751], ["O", 0.1785, 0.4973, 0.8022], ["O", 0.1579, 0.4538, 0.6854], ["O", 0.3983, 0.6737, 0.8612], ["O", 0.0361, 0.4502, 0.7499], ["O", 0.6649, 0.4046, 0.8215], ["O", 0.4543, 0.502, 0.7202], ["O", 0.6055, 0.6101, 0.8725], ["O", 0.5557, 0.0691, 0.8556], ["Mg", 0.54, 0.1894, 0.7686], ["Si", 0.5329, 0.8536, 0.934], ["O", 0.5701, 0.7687, 0.8067], ["Si", 0.1584, 0.1432, 0.9485], ["O", 0.5022, 0.1561, 0.9072], ["O", 0.808, 0.0394, 0.8115], ["Si", 0.2062, 0.6753, 0.9482], ["O", 0.3263, 0.6558, 0.968], ["O", 0.6389, 0.3411, 0.637], ["O", 0.6387, 0.0063, 0.9195], ["O", 0.326, 0.9347, 0.7022], ["Mg", 0.9897, 0.4224, 0.7089], ["O", 0.8615, 0.3819, 0.9096], ["N", 0.9272, 0.1433, 0.8847], ["O", 0.6911, 0.1362, 0.7745], ["O", 0.161, 0.3218, 0.6352], ["O", 0.4362, 0.2507, 0.8571], ["Si", 0.4081, 0.5529, 0.7486], ["O", 0.5999, 0.963, 0.7068], ["O", 0.6779, 0.7596, 0.6992], ["O", 0.9973, 0.8408, 0.6878], ["Mg", 0.6591, 0.6627, 0.6612], ["O", 0.0173, 0.6145, 0.6952], ["O", 0.115, 0.8278, 0.7389], ["O", 0.5784, 0.3256, 0.7352], ["N", 0.8365, 0.5672, 0.8657], ["O", 0.6656, 0.3602, 0.9634], ["Mg", 0.6644, 0.1901, 0.9382], ["O", 0.8431, 0.145, 0.6354], ["N", 0.8451, 0.6795, 0.64], ["Si", 0.647, 0.3485, 0.703], ["Si", 0.7524, 0.633, 0.8879], ["O", 0.0676, 0.6817, 0.8969], ["O", 0.8533, 0.0291, 0.6844], ["O", 0.4595, 0.4713, 0.8219], ["O", 0.2188, 0.1054, 0.7293], ["Si", 0.0711, 0.3039, 0.8727], ["O", 0.859, 0.8093, 0.8957], ["O", 0.6829, 0.5045, 0.6883], ["Mg", 0.2864, 0.4846, 0.8356], ["O", 0.3506, 0.1871, 0.6345], ["O", 0.183, 0.5502, 0.9237], ["O", 0.4954, 0.9944, 0.6381], ["Mg", 0.3159, 0.4734, 0.9303], ["O", 0.3955, 0.6932, 0.7492], ["Si", 0.8322, 0.1868, 0.7939], ["Si", 0.4486, 0.1102, 0.8734], ["O", 0.5193, 0.5001, 0.9627], ["Si", 0.8498, 0.0091, 0.6495], ["Mg", 0.2411, 0.66, 0.887], ["Mg", 0.6636, 0.6018, 0.7244], ["O", 0.0151, 0.0097, 0.9642], ["O", 0.9481, 0.62, 0.8095], ["Mg", 0.8286, 0.4894, 0.6594], ["O", 0.7408, 0.6697, 0.8154], ["O", 0.1429, 0.2681, 0.8429], ["N", 0.1689, 0.306, 0.9587], ["Mg", 0.0198, 0.4921, 0.8222], ["Si", 0.4898, 0.3257, 0.8239], ["N", 0.3236, 0.615, 0.6421], ["Si", 0.801, 0.5642, 0.8282], ["Si", 0.2667, 0.981, 0.7304], ["O", 0.4189, 0.2173, 0.798], ["O", 0.5135, 0.7128, 0.9134], ["O", 0.8135, 0.9594, 0.74], ["Si", 0.2573, 0.4468, 0.6593], ["O", 0.6983, 0.8555, 0.6378], ["O", 0.8336, 0.2109, 0.9629], ["Mg", 0.347, 0.0133, 0.9359], ["Mg", 0.0177, 0.0789, 0.8177], ["O", 0.3046, 0.1451, 0.9648], ["O", 0.1846, 0.8129, 0.9635], ["Si", 0.4714, 0.3269, 0.6525], ["Mg", 0.4381, 0.8732, 0.7335], ["Mg", 0.225, 0.1743, 0.8761], ["O", 0.2777, 0.9904, 0.8743], ["O", 0.1405, 0.829, 0.6386], ["Mg", 0.3648, 0.2967, 0.7128], ["O", 0.2199, 0.3548, 0.8934], ["N", 0.9891, 0.9835, 0.638], ["Mg", 0.6096, 0.9399, 0.8301], ["O", 0.3566, 0.8187, 0.9271], ["O", 0.1738, 0.0853, 0.9167], ["Si", 0.5768, 0.6231, 0.8044], ["O", 0.8597, 0.6667, 0.7373], ["O", 0.6174, 0.8348, 0.9629], ["N", 0.692, 0.8936, 0.8673], ["O", 0.009, 0.9762, 0.8564], ["Si", 0.6728, 0.511, 0.951], ["O", 0.0007, 0.2244, 0.7786], ["O", 0.8116, 0.6493, 0.9653], ["O", 0.7823, 0.3297, 0.6949], ["Si", 0.9909, 0.729, 0.7134], ["Mg", 0.0739, 0.865, 0.8848], ["Si", 0.9948, 0.834, 0.6516], ["Mg", 0.717, 0.0969, 0.8826], ["Si", 0.5542, 0.7297, 0.8776], ["O", 0.6907, 0.529, 0.9166], ["Mg", 0.5002, 0.0337, 0.6777], ["O", 0.5014, 0.0321, 0.9649], ["O", 0.3836, 0.0019, 0.7552], ["Si", 0.7292, 0.9248, 0.7083], ["Si", 0.1196, 0.4042, 0.7719], ["Si", 0.9497, 0.5115, 0.8858], ["O", 0.9773, 0.9377, 0.7844], ["Mg", 0.0283, 0.0612, 0.7489], ["O", 0.4953, 0.2409, 0.683], ["O", 0.5588, 0.5859, 0.7694], ["N", 0.0603, 0.4629, 0.866], ["O", 0.2633, 0.4023, 0.7597], ["Mg", 0.1602, 0.6354, 0.6626], ["O", 0.5224, 0.4904, 0.6348], ["O", 0.3539, 0.3677, 0.6724], ["O", 0.9913, 0.4999, 0.6376], ["Mg", 0.7671, 0.8925, 0.7807], ["O", 0.865, 0.3073, 0.8173], ["O", 0.0404, 0.5366, 0.9652], ["Si", 0.8718, 0.9639, 0.876]]}, "definitions": "The barrier for holes is the channel's valence edge less the insulator's, and that for electrons is the insulator's conduction edge less the channel's. By our own rule, the glass's valence edge passes over one filled level for every 20 anions, which in oxides usually puts it 0.2 to 0.7 eV under the highest, and with nitrogen can put it further. Its conduction edge passes over up to as many empty levels that are spread over fewer than ten atoms.", "run_times": ["r²SCAN and HSE06 on the channel's crystal (8 atoms): 8 s on 16 vCPUs (Intel Xeon).", "melt, quench and vibrations of the glass with PET-MAD, 6 runs (126 atoms): 2,773 to 2,915 s each on 4 vCPUs (AMD EPYC).", "r²SCAN relaxation of the glass in the DFT code, 6 runs (126 atoms): 111 to 414 s each on 16 vCPUs (AMD EPYC).", "levels of the glass in the DFT code, once with HSE06 and twice with dielectric-dependent PBE0, 6 runs (126 atoms): 285 to 457 s each on 16 vCPUs (AMD EPYC).", "melt and quench of the insulator on the channel with PET-MAD, 10 runs (296 atoms): 785 to 2,644 s each on 16 vCPUs (AMD EPYC, Intel Xeon).", "r²SCAN relaxation of the stack in the DFT code, 10 runs (392 atoms): 193 to 670 s each on 16 vCPUs (AMD EPYC, Intel Xeon)."]}